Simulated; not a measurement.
{"material": "amorphous Sn₆₈In₂₁Zn₁₁ oxide", "family": "amorphous oxide semiconductors", "design": {"base": "Sn", "second": "Zn", "second_percent": 11, "third": "In", "third_percent": 21, "fourth": null, "fourth_percent": 0}, "nominal_atomic_percent": {"In": 7.54, "O": 64.09, "Sn": 24.42, "Zn": 3.95}, "method": "One cell of this glass, which learned potentials quenched from the melt and DFT then relaxed. One cell's values scatter about the glass's. Springs kept the hot anions from pairing. So fast a quench leaves more disorder than a real glass has, and the composition may really crystallise or unmix. VASP then calculated the cells in r²SCAN+rVV10 at one k-point, without spin. A cell counts as relaxed if no force is over 0.15 eV/Å. A learned potential proposes how the ions follow a strain or a field, and directions in which it slides are pinned. That can leave one cell's modulus a fifth too high. The moduli are Voigt's averages, an upper bound. Neighbours are counted within 1.32 times the cation's usual distance to its three nearest anions, and their means are over the cations. The mean bond length averages each kind of bond's median. The formation energy is from the elements' crystals and molecules, whose runs had their own cutoff and k-meshes, with no correction. The electrons' responses are plain r²SCAN's. ε∞ is from our DFT code, by perturbation theory on a 3×3×3 mesh, with the cells as VASP had relaxed them. The ions' part of κ is VASP's, with Born charges from a finite field at one k-point. The spectrum is VASP's, of independent electrons on a 3×3×3 mesh, with the empty bands raised by HSE06's shift. Tauc's line is fitted where α is 30,000 to 200,000 per cm, and no gap is given where it ends well below the cells' lowest transitions. The index is at 633 nm, from our DFT code's ε∞, with that spectrum's dispersion.", "check_against_measurements": {"summary": "Against measurements on dense films and bulk glasses of oxides and oxynitrides, this method's mean error, and its root-mean-square error in a change, were: density 1% low and 5% (45 cases); Young's modulus 18% low and 21% (29 cases); index 1% high and 3% (34 cases); dielectric constant κ 3% low and 37% (76 cases); Tauc gap 13% low and 23% (31 cases, and 1 with no value). Over amorphous materials of all sorts, they were 1% high and 2% for 50 bond lengths, and 1% high and 13% for 53 coordination numbers. No formation energy or thermal conductivity was compared. Those cases had ε∞ from VASP's finite field at one k-point, so the index and κ with our DFT code's ε∞ haven't been compared with measurements.", "properties": {"density": {"bar": "met", "least_change_taken_as_resolved": "12%"}, "Young's modulus": {"bar": "missed, with an error in a change of 21% (23% among films), against a bar of 11% and 64% for predicting no change", "least_change_taken_as_resolved": "26%"}, "refractive index": {"bar": "missed, with an error in a change of 4.1% among films, against a bar of 3.5% and 19% for predicting no change", "least_change_taken_as_resolved": "7%"}, "dielectric constant κ": {"bar": "missed, with an error in a change of 37% (45% among films), against a bar of 15% and 90% for predicting no change", "least_change_taken_as_resolved": "57%"}, "mean bond length": {"bar": "missed, with an error in a change of 2.7% among films, against a bar of 2% and 22% for predicting no change", "least_change_taken_as_resolved": "4%"}, "mean coordination number": {"bar": "missed, with an error in a change of 13% (15% among films), against a bar of 10% and 69% for predicting no change", "least_change_taken_as_resolved": "17%"}}}, "atoms_in_the_cell": {"In": 8, "O": 66, "Sn": 25, "Zn": 4}, "density_g_per_cm3": 6.519, "youngs_modulus_gpa": 120.178, "mean_coordination": 5.514, "mean_bond_length_angstrom": 2.078, "formation_energy_ev_per_atom": -1.733, "static_dielectric_constant": 15.021, "refractive_index": 2.153, "bulk_modulus_gpa": 110.591, "shear_modulus_gpa": 45.56, "electronic_dielectric_constant": 4.345, "hse06_gap_between_levels_at_gamma_ev": 2.1, "failures": [], "structure_from_the_learned_potential": {"cubic_cell_side_angstrom": 10.987, "positions_angstrom": {"In": [[8.69, 5.575, 2.367], [9.449, 10.456, 0.899], [3.638, 3.636, 0.016], [9.139, 5.204, 9.337], [6.757, 10.602, 7.192], [0.775, 0.932, 7.279], [6.2, 7.441, 8.144], [7.705, 2.976, 5.888]], "O": [[3.082, 7.309, 3.813], [10.056, 10.918, 8.138], [5.7, 3.039, 10.625], [9.788, 1.483, 10.765], [9.006, 4.79, 7.05], [4.932, 5.352, 3.384], [7.295, 9.762, 1.725], [4.134, 5.633, 0.439], [2.692, 0.221, 7.088], [0.441, 9.897, 0.899], [10.694, 3.177, 2.105], [4.674, 6.121, 6.853], [5.181, 8.986, 7.208], [4.619, 1.082, 8.877], [2.009, 7.174, 0.971], [2.803, 2.995, 7.19], [4.522, 2.774, 2.016], [3.196, 9.252, 9.317], [9.308, 4.508, 0.462], [9.72, 6.977, 8.137], [7.091, 5.777, 9.172], [1.937, 7.78, 6.834], [5.79, 8.014, 4.096], [5.993, 3.108, 7.227], [10.586, 2.575, 7.779], [0.978, 2.843, 5.228], [9.867, 8.572, 6.167], [1.047, 5.139, 7.664], [6.896, 1.943, 4.131], [7.114, 6.9, 6.35], [7.935, 9.982, 4.417], [8.474, 6.775, 4.124], [2.814, 6.58, 9.074], [4.354, 2.981, 4.861], [10.703, 6.343, 2.144], [7.383, 0.391, 9.291], [10.92, 5.978, 10.231], [7.727, 8.965, 7.936], [1.534, 3.8, 10.757], [5.17, 10.89, 3.107], [4.628, 10.926, 0.34], [2.319, 1.624, 3.378], [9.489, 3.295, 4.91], [2.15, 4.68, 2.559], [0.512, 8.791, 9.023], [2.543, 5.202, 5.401], [5.592, 7.998, 10.05], [0.143, 0.258, 4.994], [10.827, 5.918, 5.337], [8.831, 9.018, 10.512], [2.683, 10.141, 2.496], [8.146, 1.22, 6.859], [5.344, 0.452, 6.035], [9.227, 0.931, 2.591], [2.709, 1.58, 0.384], [3.213, 9.613, 5.065], [7.22, 1.352, 1.119], [8.125, 3.27, 9.268], [1.34, 0.864, 9.315], [4.224, 4.357, 9.03], [6.771, 4.551, 4.863], [0.731, 8.485, 3.968], [7.473, 7.044, 1.588], [4.433, 7.996, 1.61], [9.618, 8.962, 2.673], [7.554, 3.851, 2.29]], "Sn": [[0.865, 6.908, 8.703], [3.512, 6.187, 2.22], [10.774, 4.038, 6.33], [3.097, 4.981, 7.494], [3.73, 7.597, 10.605], [9.578, 9.035, 8.625], [10.011, 9.667, 4.56], [7.177, 0.375, 3.005], [5.829, 3.475, 3.392], [8.99, 1.547, 8.679], [0.413, 4.862, 0.977], [3.672, 0.894, 2.042], [6.2, 4.03, 8.963], [1.542, 6.962, 5.064], [4.174, 9.073, 3.364], [4.356, 1.881, 6.829], [2.548, 3.484, 4.199], [8.868, 2.641, 1.275], [3.082, 0.18, 9.849], [9.067, 6.689, 6.131], [5.691, 6.197, 5.126], [7.597, 8.307, 3.127], [6.022, 1.086, 10.492], [3.285, 9.296, 7.066], [0.531, 8.243, 1.908]], "Zn": [[7.115, 8.311, 0.144], [10.569, 2.078, 3.854], [1.947, 10.867, 4.272], [0.774, 1.996, 10.74]]}}, "structure_relaxed_by_dft": {"cubic_cell_side_angstrom": 10.985, "positions_angstrom": {"In": [[8.679, 5.56, 2.388], [9.452, 10.456, 0.897], [3.64, 3.618, 0.016], [9.138, 5.2, 9.339], [6.79, 10.585, 7.115], [0.794, 0.982, 7.257], [6.207, 7.445, 8.145], [7.72, 3.006, 5.881]], "O": [[3.067, 7.297, 3.799], [10.075, 10.923, 8.114], [5.7, 3.019, 10.625], [9.783, 1.474, 10.753], [8.994, 4.793, 7.045], [4.914, 5.342, 3.387], [7.275, 9.754, 1.739], [4.136, 5.619, 0.432], [2.688, 0.23, 7.021], [0.452, 9.884, 0.888], [10.706, 3.158, 2.093], [4.652, 6.123, 6.843], [5.186, 8.988, 7.204], [4.596, 1.09, 8.878], [2.003, 7.169, 0.977], [2.804, 2.989, 7.179], [4.512, 2.765, 2.014], [3.191, 9.255, 9.319], [9.311, 4.498, 0.46], [9.721, 6.979, 8.143], [7.091, 5.774, 9.177], [1.911, 7.8, 6.847], [5.786, 7.998, 4.095], [5.997, 3.12, 7.222], [10.574, 2.6, 7.775], [0.984, 2.83, 5.253], [9.871, 8.579, 6.177], [1.046, 5.138, 7.679], [6.899, 1.953, 4.128], [7.107, 6.888, 6.353], [7.924, 9.986, 4.448], [8.5, 6.793, 4.132], [2.818, 6.584, 9.073], [4.359, 2.995, 4.865], [10.692, 6.339, 2.154], [7.379, 0.399, 9.246], [10.924, 5.98, 10.246], [7.736, 8.963, 7.918], [1.543, 3.798, 10.762], [5.165, 10.884, 3.111], [4.624, 10.92, 0.346], [2.329, 1.613, 3.409], [9.499, 3.325, 4.878], [2.135, 4.68, 2.568], [0.514, 8.798, 9.054], [2.525, 5.202, 5.41], [5.59, 7.989, 10.047], [0.137, 0.267, 4.987], [10.833, 5.937, 5.359], [8.822, 9.023, 10.511], [2.675, 10.124, 2.498], [8.158, 1.23, 6.822], [5.347, 0.453, 6.009], [9.223, 0.926, 2.594], [2.675, 1.561, 0.41], [3.207, 9.558, 5.065], [7.225, 1.336, 1.107], [8.126, 3.266, 9.262], [1.36, 0.904, 9.282], [4.219, 4.341, 9.028], [6.791, 4.567, 4.837], [0.722, 8.49, 3.976], [7.476, 7.037, 1.605], [4.436, 7.987, 1.604], [9.61, 8.98, 2.676], [7.534, 3.846, 2.261]], "Sn": [[0.863, 6.914, 8.715], [3.511, 6.175, 2.214], [10.774, 4.055, 6.321], [3.088, 4.974, 7.501], [3.729, 7.587, 10.608], [9.584, 9.046, 8.623], [10.005, 9.67, 4.569], [7.172, 0.375, 3.014], [5.824, 3.476, 3.384], [8.993, 1.548, 8.651], [0.422, 4.86, 0.988], [3.659, 0.886, 2.056], [6.201, 4.024, 8.971], [1.55, 6.976, 5.074], [4.172, 9.059, 3.359], [4.37, 1.879, 6.827], [2.546, 3.485, 4.208], [8.868, 2.632, 1.269], [3.071, 0.183, 9.863], [9.065, 6.698, 6.139], [5.684, 6.19, 5.128], [7.595, 8.307, 3.141], [6.028, 1.063, 10.476], [3.286, 9.3, 7.071], [0.524, 8.237, 1.918]], "Zn": [[7.108, 8.299, 0.159], [10.576, 2.07, 3.85], [1.956, 10.85, 4.302], [0.757, 1.995, 10.741]]}}, "run_times": ["r²SCAN response to a field in our DFT code, 4 runs (103 atoms): 30 to 36 s each on one H100."]}